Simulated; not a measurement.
{"formula": "Tl2MoOF5", "space_group": "I4mm", "property": "refractive index and optical absorption", "method": {"name": "r²SCAN+U+rVV10 by independent particles, moved to HSE06's gap, without excitons, local fields, phonons or spin–orbit coupling", "program": "dft", "known_error": "We have no test on magnets, and in our tests on 54 other crystals with direct gaps over 1.2 eV, it missed the refractive index measured below the gap by 3% on average."}, "notes": ["In a magnet one shift for all transitions is crude, and those within an ion's own shell, which colour many such crystals, are missing. With Tl, spin–orbit coupling could lower the edge by anything from almost nothing to about 1.2 eV, and no value from this spectrum is corrected for that. If p, d or f levels of Tl form a band edge, spin–orbit coupling mixes them, which can brighten a weak or forbidden transition, though not one that parity forbids, and can shrink the spread between polarisations.", "Spin–orbit coupling, which is left out, may change the gap and this spectrum.", "The onsets share the error of HSE06's gap. In our one test on a magnet of a 4d or 5d metal HSE06's gap was about 2 eV wider than the measured one, and in 44 magnetic insulators of 3d metals it missed by 0.7 eV on average.", "The remaining notes are on the crystal's structure and ground state.", "r²SCAN+U+rVV10 can choose the wrong magnetic order, or give one to a crystal that really has none.", "A U can give moments to a compound with one d electron that really has none, as it does the metal SrVO₃, and VO₂, whose ions really pair."], "caution": "The crystal's structure or ground state is in some doubt; see the notes after the results.", "structure": {"cell": {"a": 6.021, "c": 8.596}, "sites": [["Tl", "4b", 0, 0.5, 0], ["Mo", "2a", 0, 0, 0.2529], ["O", "2a", 0, 0, 0.4514], ["F", "2a", 0, 0, 0.0179], ["F", "8c", 0.2289, 0.2289, 0.2249]], "relaxed_in": "r²SCAN+U+rVV10 (U = 2.7 eV on Mo)", "starting_structure": "a calculated one from the Alexandria database"}, "values": {"refractive_index_at_long_wavelengths": 1.86, "electronic_permittivity": 3.46, "refractive_index_at_589_nm": 1.9, "refractive_index_at_589_nm_by_polarisation": {"across c": 1.85, "along c": 2.0}, "birefringence_at_long_wavelengths": 0.136, "birefringence_at_589_nm": 0.151, "abbe_number": 26, "onset_of_direct_absorption_at_1_per_μm_eV": 3.24, "onset_above_band_gap_eV": 0.12, "onset_of_direct_absorption_at_10_per_μm_eV": 4.67, "direct_absorption_at_589_nm_per_μm": 0, "efficiency_of_an_ideal_solar_cell_0.5_μm_thick_by_direct_absorption_percent": 0.7}, "ground_state": {"method": "r²SCAN+U+rVV10", "program": "dft", "energy_above_hull_meV_per_atom": 18, "magnetic_order": "ferromagnetic", "kind_of_order_is_decided_in_this_method": false}, "notes_on_the_results": {"notes": ["Every transition is moved up by 0.43 eV, which makes the least direct gap 3.24 eV, as in HSE06. The band gap in HSE06 is 3.12 eV, and without phonons nothing is absorbed between the two.", "The transition across r²SCAN+U+rVV10's least direct gap, at Γ, is weak: its Kane energy 2|p|²/m is 0.05 eV, as a mean over polarisations (0.07 across c and 0.00 along c). That is summed over the 2 transitions within about 0.03 eV of the lowest. The first transition at that point whose mean Kane energy is 1 eV or more lies 2.84 eV higher.", "Some polarisation reaches 1 per μm at 3.24 eV, and each has done so by 3.33 eV. But they don't all reach it at once until 4.57 eV. By axis, it is first reached at 3.24 eV across c and 3.33 eV along c.", "Up to 10 eV, the mean ε₂, smoothed by 0.1 eV, has 5 peaks, of which the lowest in energy and the most prominent are 0.94 at 4.8 eV, 3.9 at 6.4 eV, 5.0 at 7.0 eV and 5.8 at 9.1 eV.", "Sunlight (AM1.5G) offers 1.3 mA/cm² above the band gap of 3.12 eV, of which a film 500 nm thick on a mirror, with no reflection at its front, absorbs 0.3 by direct transitions. With only the radiative loss of a perfect absorber with that gap, a film's efficiency would be 0.7%.", "The remaining notes are on the crystal's structure and ground state.", "The crystal's strongest bonds, judged by their lengths, formed layers before its relaxation, and now form a three-dimensional network.", "The magnetic order is undecided, since the lowest states are too close to rank with confidence.", "The gap depends on the order: in r²SCAN+U+rVV10 and on the same k-points, another state, with opposed spins and no net moment, has a gap that is 0.13 eV wider.", "The gap in r²SCAN+U+rVV10 may be too narrow, but a U on Mo or W can also open a gap in a crystal that is really a metal."]}, "run_times": {"this_property": ["HSE06 single point with band energies (9 atoms, 75 k-points, bands at 4 k-points, spin-polarised): 23 s on 16 vCPUs (AMD EPYC).", "r²SCAN+U+rVV10 single point with independent-particle optics (9 atoms, 6×6×6 k-mesh, 78 bands, k·p interpolation between the k-points, spin-polarised): 49 s on 4 vCPUs (AMD EPYC).", "r²SCAN+U+rVV10 single point with independent-particle optics (9 atoms, 6×6×6 k-mesh, 1 k-point for the optics, 21 empty bands, spin-polarised): 40 s on 4 vCPUs (AMD EPYC).", "Together these used 12 vCPU-minutes."]}}